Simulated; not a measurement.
{"film": "amorphous InGaZnO₄ of low density (5.24 g/cm³)", "defect": "two H in an oxygen vacancy", "method": "Plane-wave PAW DFT in VASP 6.6.1, with the potentials In_d, Ga_d_GW, Zn, O and H, at 450 eV, in a periodic amorphous cell of about 72 metal atoms, made self-consistent at the one k-point (¼, ¼, ¼). Each run begins with a rough one in PBEsol, which in a charged cell gives a BRMIX warning, as it starts from neutral atoms. Every run is a single point at a structure that r²SCAN relaxed in our DFT code, in a cell that a learned potential had quenched. A defect's structure is a minimum from a search about one site. It needn't be the lowest there, nor its charge the stable one. The cell has one defect for about 100 O, and a uniform background cancels any charge. Its O are matched to the perfect film's by the least movement, which also names any vacant site, and a distance from the defect is from the nearest of that site and its H. r²SCAN and LAK are meta-GGAs, and HSE06 is a screened hybrid. A quadrupole coupling, as NMR sees it, is C_Q = eQV_zz/h, where V_zz is the largest principal value in size of the electric field gradient at the nucleus, with the atoms at rest and no spin. η is that tensor's asymmetry, from 0 to 1, and near 1 the sign of C_Q means little. Q is 2.85783 for ²H, −25.58 for ¹⁷O, 772 for ¹¹⁵In, 107 for ⁷¹Ga and 122 for ⁶⁷Zn, in mb (Pyykkö, Mol. Phys. 116, 1328, 2018), the last good to 8%. The cores are frozen, so their polarisation is left out. The atoms described are any H, any hydroxyl's O, the nearest metal to any H on metal and, where electrons are trapped, the nearby metal or pair of metals whose spheres gain most s electrons in r²SCAN. Beside an H, those must also match the metals that hold the electrons in our DFT code. If that leaves no O or no metal, the most changed one is added, which is that within 4 Å whose 1s level the defect moves most, up or down. In, Ga and Zn count as bonded to O within 2.65, 2.35 and 2.5 Å, and to H within 2.45, 2.2 and 2.25, and H to O within 1.3.", "film's_making": "The film is modelled by 8 cubic, periodic and stoichiometric cells of 168 atoms, with no surface and no hydrogen of their own. A learned potential cooled each from a melt, at 10 K/ps from 1,900 to 700 K, in a swollen box that it then released, which left it less dense, with wider voids. r²SCAN relaxed the cells to zero pressure, though a cube keeps a shear stress of about 1 GPa, and aged them: it put a vacancy (neutral, and +2) or a proton at each O, or a hydride beside each metal atom, relaxed, undid that and relaxed again, and kept any form that was over 0.04 eV lower with no O–O or metal–metal bond. A wider search can still find lower ones. A sputtered or ALD film isn't made so, and its structure may differ.", "known_errors": "Against PySCF's r²SCAN with all electrons in 11 small molecules, the gradients at In, Ga and Zn were on average 10 to 12% too small with the usual potentials, and 2 to 4% with semicore ones, which free the next s and p shells. With either they were about 4% too small at O, and 3% too large at H. In four cells of amorphous InGaZnO₄, semicore potentials raised In's by 10%, Ga's by 9% and Zn's by 4%. No value here is corrected for that. In five defects' cells with the usual potentials, a cutoff of 600 eV or four k-points moved an element's in r²SCAN by under 1% on average. No larger cell was tried, and no second code has repeated a film.", "lab_check": "Against seven measured couplings of Zn, Ga and O in crystalline oxides and hydroxides, r²SCAN's median miss was 20%, which misses our bar of 15%, LAK's 20% and HSE06's 18%. r²SCAN's were 20 to 26% too small at three Ga, 43% at the one Zn, and up to 17% too large at three O. With semicore potentials, which we tried afterwards, its median miss was 18%. We found none at In or H, or in a film.", "series": "Quadrupole couplings: pairs of H in oxygen vacancies in amorphous InGaZnO₄ of low density (5.24 g/cm³)", "cell": {"name": "cell 7, site 142", "atoms_with_no_defect": "In24 Ga24 Zn24 O96", "side_Å": 13.43, "film's_density_g/cm³": 5.24}, "charge": "+2", "hydrogen_is": "one H on metal and a hydroxyl", "metals_about_the_vacant_site_in_the_perfect_film": "Ga2Zn2", "atoms_within_4_Å_of_the_defect_or_described_below,_by_their_numbers_in_this_cell,_xyz_in_Å": "the vacant site: -0.31 0.09 0.06; H 167: 0.00 0.00 0.00; H 168: -4.35 -0.47 0.70; O 103: -4.94 0.01 1.31; Ga 41: 0.08 -0.85 1.49; Ga 37: 0.99 1.04 -0.98; O 138: -3.30 -1.90 -0.36; O 106: -2.70 1.44 0.24; In 20: -3.99 1.82 1.86; In 5: 6.52 -0.57 1.11; Zn 59: -1.17 2.49 0.66; O 166: 0.17 2.64 -0.61; O 78: 1.46 -1.97 1.13; O 160: -6.40 -2.03 -0.30; O 91: 2.68 0.59 -0.44; O 129: 0.09 0.41 2.80; Ga 47: -4.87 -2.73 -0.95; O 86: -1.42 -1.83 1.85; O 163: 0.93 0.55 -2.76; O 92: -2.99 0.42 3.27; Zn 58: -2.77 -1.14 -1.99; Ga 43: -2.58 -1.38 3.22; Zn 64: 2.93 -1.40 -0.03; O 136: -2.32 0.61 -2.56; O 87: -4.97 1.66 -1.80; O 90: -3.70 -2.88 2.94; In 4: -2.59 -3.36 1.04; Ga 44: -3.12 1.84 -1.50; O 156: 2.31 -1.92 -1.85; O 123: 6.04 1.09 -0.21; O 113: 6.66 -2.47 2.48; O 74: -4.82 -1.48 -2.76; Ga 25: -6.21 2.43 -0.64; O 115: -4.56 -4.19 0.46; O 111: -5.23 3.15 0.74; Zn 48: -5.37 -3.79 2.19; Ga 32: 1.86 -0.93 -3.31", "about_this_form": ["The film doesn't go back once this defect is undone, so its changes include a lasting rearrangement."], "nuclei": [{"nucleus": "²H of atom 167", "is": "an H on metal", "neighbours_(and_how_many_O_each_metal_has)": "Ga at 1.72 Å (3 O), Ga at 1.74 Å (3 O); nearest O at 2.70 and 2.71 Å", "C_Q_MHz": {"r²SCAN": 0.076, "LAK": 0.079, "HSE06": 0.079}, "η": {"r²SCAN": 0.13, "LAK": 0.13, "HSE06": 0.13}}, {"nucleus": "²H of atom 168", "is": "a hydroxyl's H", "neighbours_(and_how_many_O_each_metal_has)": "nearest O at 0.977 and 2.07 Å; its O has In at 2.07 Å (6 O), In at 2.11 Å (6 O)", "C_Q_MHz": {"r²SCAN": 0.258, "LAK": 0.258, "HSE06": 0.259}, "η": {"r²SCAN": 0.08, "LAK": 0.08, "HSE06": 0.08}}, {"nucleus": "¹⁷O of atom 103", "is": "a hydroxyl's O", "neighbours_(and_how_many_O_each_metal_has)": "In at 2.07 Å (6 O), In at 2.11 Å (6 O); H at 0.977 Å", "from_the_defect_Å": 0.98, "in_the_perfect_film": "Ga at 1.86 Å (4 O), In at 2.04 Å (6 O), In at 2.16 Å (6 O)", "moved_from_there_Å": 0.57, "in_the_perfect_film_in_r²SCAN": {"C_Q_MHz": 5.71, "η": 0.22}, "C_Q_MHz": {"r²SCAN": 6.49, "LAK": -6.69, "HSE06": 6.7}, "η": {"r²SCAN": 0.99, "LAK": 0.87, "HSE06": 0.92}}, {"nucleus": "⁷¹Ga of atom 41", "is": "the nearest metal to an H on metal", "neighbours": "O at 1.81, 1.82 and 1.82 Å; H at 1.72 Å; nearest metal Ga at 3.22 Å", "from_the_defect_Å": 1.72, "in_the_perfect_film": "O at 1.82, 1.82, 1.85 and 1.86 Å; nearest metal Ga at 3.09 Å", "moved_from_there_Å": 0.12, "in_the_perfect_film_in_r²SCAN": {"C_Q_MHz": -13.8, "η": 0.64}, "C_Q_MHz": {"r²SCAN": 21.3, "LAK": 21.4, "HSE06": 22.7}, "η": {"r²SCAN": 0.84, "LAK": 0.83, "HSE06": 0.82}}], "other_atoms_within_4_Å": {"columns": "the atom (and its neighbours), its distance from the defect in Å, C_Q in MHz in the perfect film in r²SCAN, the same here in r²SCAN, LAK and HSE06, and η here in r²SCAN", "rows": ["Ga 37 (3 O and 1 H, was 4 O) 1.74 -16.1 23.5 23.5 24.9 0.78", "O 138 (InGaZn) 2.07 5.17 3.28 3.04 3.45 0.38", "O 106 (InGaZn, was InGaZn2) 2.56 2.39 3.46 3.16 3.63 0.62", "In 20 (6 O) 2.59 140 137 139 145 0.96", "In 5 (6 O) 2.60 194 -172 -170 -179 0.41", "Zn 59 (3 O, was 4 O) 2.62 36.3 54.0 54.5 54.6 0.44", "O 166 (InGaZn) 2.68 5.13 5.61 5.25 5.79 0.68", "O 78 (InGaZn) 2.70 4.84 5.13 4.74 5.38 0.83", "O 160 (InGaZn) 2.77 5.71 5.38 5.01 5.61 0.84", "O 91 (InGaZn) 2.78 -5.37 -5.36 -5.04 -5.61 0.84", "O 129 (In2Ga) 2.79 4.45 4.88 4.49 5.08 0.67", "Ga 47 (5 O) 2.85 18.9 21.2 21.6 22.0 0.99", "O 86 (InGa2) 2.85 4.81 5.59 5.19 5.85 0.38", "O 163 (Ga2Zn) 2.96 5.19 5.21 4.83 5.42 0.70", "O 92 (In2Ga2, was InGa2) 3.04 4.77 -3.24 -3.11 -3.33 0.62", "Zn 58 (4 O) 3.19 27.9 -33.0 -33.1 -34.6 0.92", "Ga 43 (4 O) 3.21 20.0 17.1 17.1 17.5 0.22", "Zn 64 (5 O) 3.25 9.4 8.8 9.0 8.6 0.42", "O 136 (GaZn2) 3.34 3.59 -3.31 -3.08 -3.46 0.89", "O 87 (InGa2) 3.35 5.71 5.75 5.36 6.03 0.12", "O 90 (In2GaZn) 3.35 4.89 4.44 4.11 4.70 0.29", "In 4 (5 O) 3.39 184 -248 -244 -263 0.62", "Ga 44 (4 O) 3.42 -12.4 -11.3 -11.3 -11.8 0.54", "O 156 (InGaZn) 3.53 4.33 4.42 3.97 4.67 0.27", "O 123 (In2Ga) 3.54 5.63 5.67 5.16 5.93 0.28", "O 113 (In2Zn2) 3.61 2.29 -2.98 -2.87 -3.07 0.83", "O 74 (In2GaZn, was In2Ga) 3.64 4.95 -3.66 -3.41 -3.91 0.74", "Ga 25 (4 O) 3.69 11.5 -7.3 -7.3 -7.5 0.64", "O 115 (In2GaZn) 3.73 -2.40 -2.00 -1.79 -2.11 0.61", "O 111 (InGa2) 3.73 4.54 5.34 4.88 5.60 0.36", "Zn 48 (4 O) 3.78 20.7 20.6 20.9 20.8 0.35", "Ga 32 (4 O) 3.91 16.2 17.2 17.1 17.9 0.40"]}, "run_times": ["r²SCAN ground state, with core levels and field gradients, in VASP, 2 runs (168 to 169 atoms): 525 to 774 s each on 16 vCPUs (AMD EPYC, Intel Xeon).", "LAK ground state, with core levels and field gradients, in VASP (169 atoms): 960 s on 16 vCPUs (AMD EPYC).", "HSE06 ground state, with core levels and field gradients, in VASP (169 atoms): 2,711 s on 16 vCPUs (AMD EPYC)."]}